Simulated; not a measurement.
{"formula": "NbRu2Zn", "space_group": "P4/mmm", "property": "optical response and colour of a metal", "method": {"name": "r²SCAN", "program": "dft", "known_error": "In our tests on 21 metals, its reflectance near 633 nm missed the measured one by 4 percentage points in the median, but by 19 to 28 in copper, TiN and AuAl₂, and in an earlier test by 38 in VN."}, "notes": ["The spectrum is that of independent particles, without local fields or spin–orbit coupling. The free electrons' damping isn't calculated, but taken as 0.1 eV. The transitions between bands are smeared by 0.1 eV, and their lifetimes, which would smooth peaks and dips, are left out.", "A reflectance is a flat surface's at normal incidence, and the colour is that of its mirror reflection in daylight. They and ε are means over polarisations. The film is free-standing and has that mean ε, and the sunlight is AM1.5G. The sphere is far smaller than the wavelength, and a value for a range is a mean over photon energy. The dip is the lowest clear local minimum from 390 to 750 nm, and its place is only rough.", "The lowest plasmon is taken as the first energy at which ε₁ rises through zero with an ε₂ under 2, or under 5 if that zero is sharp. The strongest peak of energy loss can lie far higher. Over 8 eV ε₁ often grazes zero, so the plasmon can be many eV wide, and another zero could have counted. Its energy hasn't been tested against measurement."], "structure": {"cell": {"a": 4.246, "c": 3.205}, "sites": [["Nb", "1a", 0, 0, 0], ["Ru", "2e", 0, 0.5, 0.5], ["Zn", "1c", 0.5, 0.5, 0]], "relaxed_in": "r²SCAN", "starting_structure": "a calculated one from the Open Quantum Materials Database"}, "values": {"unscreened_plasma_energy_of_free_electrons_eV": 4.87, "least_unscreened_plasma_energy_over_polarisations_eV": 4.39, "polarisation_of_plasmon_and_onset": "along c", "lowest_plasmon_eV": 16.9, "interband_onset_eV": null, "reflectance_percent": {"450 nm": 61, "550 nm": 61, "633 nm": 55, "650 nm": 55}, "permittivity_at_633_nm": {"ε1": 26, "ε2": 28}, "dip_in_reflectance": {"wavelength_nm": 440, "reflectance_percent": 61}, "interband_ε2": {"0.5 eV": 41, "0.75 eV": 38, "1 eV": 22, "1.25 eV": 14, "1.5 eV": 13, "2 eV": 29, "3 eV": 36, "5 eV": 9.4}, "colour_CIELAB": {"L*": 82, "a*": -4, "b*": -2, "C*": 4}, "sunlight_absorbed_by_an_opaque_piece_percent": 42, "daylight_through_a_10_nm_film_percent": 9, "width_of_hyperbolic_range_eV": 0.0, "absorption_of_a_small_sphere_in_water_um2_per_um3": {"400 to 700 nm": 5.9, "700 to 1350 nm": 4.4}, "mean_interband_ε2_from_800_to_2500_nm": 24}, "ground_state": {"method": "r²SCAN", "program": "dft", "energy_above_hull_meV_per_atom": 48, "magnetic_order": "none"}, "notes_on_the_results": {"notes": ["The free electrons' plasma energy is 4.87 eV (4.4 across c and 5.7 along c). The plasmon is given for light polarised along c, where the crystal conducts best. That polarisation's ε₁ first rises through zero at 1.31 eV, but with an ε₂ of 11 that is too damped to count as a plasmon. The lowest zero that is sharp, or has little loss, is the plasmon at 16.90 eV.", "Up to 8 eV, the mean ε₂ of the transitions between bands has a local peak of 46 at 2.4 eV. For light polarised along c, the ε₂ of the transitions between bands is already over 1 at 0.3 eV, the lowest energy that is looked at, so no onset is given. A clear window, in which it stays under 1 just above the plasmon, is looked for only where the plasmon lies under 5 eV.", "At 633 nm, depending on the polarisation, it reflects 56% across c and 54% along c, a contrast of 3 points by the unrounded values.", "Between 0.5 and 5 eV, a small sphere of it in water absorbs with its most prominent peak at 1.27 eV, where its cross-section for each volume is 7.1 μm² per μm³ and ε is −2.6 + 11i for the polarisation that absorbs most. By 5 eV that cross-section has risen further, to 51. The sphere's plasmon needs ε₁ near −3.5 and a small ε₂.", "From 2.51 eV to 3.03 eV, ε₁ is negative for one polarisation and positive for another, and that is the widest of several such stretches. But to count as hyperbolic it has to be larger in size than ε₂ in both, and no such range is 0.05 eV wide. Within that stretch it comes nearest at 2.55 eV, where ε is 3.9 + 43i across c and −3.2 + 43i along c.", "The remaining notes are on the crystal's structure and ground state.", "The crystal lies 48 meV per atom above another structure of this formula, one from the Materials Project in space group Fm-3m."]}, "run_times": {"this_property": ["r²SCAN single point with independent-particle optics (4 atoms, 980 k-points, 490-point k-mesh for the optics, 63 bands, k·p interpolation between the k-points): 18 s on 4 vCPUs (AMD EPYC)."]}}